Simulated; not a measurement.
{"formula": "GaTa(PO4)2(SO4)", "space_group": "Cc", "property": "second-order optical susceptibility", "method": {"name": "r²SCAN perturbation theory to third order, for the electrons at low frequency with the ions held", "program": "The DFT code, with our own scripts for the figures over directions", "known_error": "In our tests on 17 crystals with gaps over 1.5 eV in r²SCAN, a main entry was typically 15% from the one measured with infrared light and at worst 3 times it, in NaNO₂, and small entries were far rougher."}, "notes": ["The response has local fields but no excitons, and keeps r²SCAN's own gap, which is about 4.0 eV on its k-mesh, though a mesh can miss the band edges.", "d is half of χ⁽²⁾, in Voigt's notation with x along a, y along b and z normal to both. Symmetry, and Kleinman's at low frequency, gives the entries that aren't listed, and all change sign in the inverted crystal.", "A powder's d is Kurtz and Perry's root mean square over orientations, which ignores phase matching. The largest d is a size, without its sign.", "Miller's ratio is the powder's d over the cube of the mean linear susceptibility.", "The values leave out spin–orbit coupling.", "The remaining notes are on the crystal's structure and ground state.", "In a wide-gap oxide of Ti, V, Nb, Ta, Mo or W, the gap in r²SCAN is typically 0 to 15% below the measured edge of absorption, by our tests."], "caution": "Some of these results are doubtful; see the notes after them.", "values": {"powder_d_pm_per_V": 1.5, "largest_d_with_pump_and_harmonic_polarised_alike_pm_per_V": 2.17, "light_polarised_for_that_d": "at θ = 9° from z and φ = 0° from x", "d_pm_per_V": {"d33": -2.0, "d31": 1.26, "d12": -1.25, "d11": 1.07, "d32": 0.86, "d13": -0.74}, "refractive_indices_for_light_polarised": {"at θ = 16° from z and φ = 180° from x": 1.68, "along b": 1.705, "at θ = 74° from z and φ = 0° from x": 1.717}, "miller_ratio_pm_per_V": 0.222}, "structure": {"cell": {"a": 14.775, "b": 8.542, "c": 8.824, "beta": 124.33}, "sites": [["Ga", "4a", -0.0072, 0.2483, -0.0009], ["Ta", "4a", 0.215, 0.2583, 0.6424], ["P", "4a", 0.0943, 0.4707, 0.8118], ["P", "4a", 0.4628, 0.408, 0.8044], ["S", "4a", 0.2521, 0.1069, 0.3246], ["O", "4a", 0.0398, 0.3662, 0.8717], ["O", "4a", 0.0169, 0.4281, 0.1505], ["O", "4a", 0.0699, 0.1697, 0.4669], ["O", "4a", 0.1487, 0.1712, 0.1773], ["O", "4a", 0.1832, 0.4263, 0.4755], ["O", "4a", 0.1653, 0.369, 0.7677], ["O", "4a", 0.2683, 0.1278, 0.5055], ["O", "4a", 0.2526, 0.0671, 0.8027], ["O", "4a", 0.3408, 0.1749, 0.3207], ["O", "4a", 0.3662, 0.3262, 0.8005], ["O", "4a", 0.4633, 0.4199, 0.3367], ["O", "4a", 0.448, 0.3764, 0.6239]], "relaxed_in": "r²SCAN", "starting_structure": "a calculated one from the Materials Project"}, "ground_state": {"method": "r²SCAN", "program": "dft", "energy_above_hull_meV_per_atom": 10, "magnetic_order": "none"}, "notes_on_the_results": {"notes": ["A vibration at Γ is imaginary, at 34i cm⁻¹, so in r²SCAN the crystal would distort, unless zero-point motion or heat holds it. The values are for the structure as it stands."]}, "run_times": {"this_property": ["r²SCAN DFPT Raman tensors and χ⁽²⁾ with their ground state (34 atoms, 2×2×2 k-mesh, further k-points of its own for the field's response): 5.0 min on 16 vCPUs (Intel Xeon)."]}}